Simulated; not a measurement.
{"film": "amorphous InGaZnO₄ of low density (5.24 g/cm³)", "defect": "one added H", "series": "Added H atoms in amorphous InGaZnO₄ of low density (5.24 g/cm³), from site to site", "method": "Plane-wave PAW DFT in our DFT code, at the one k-point (¼, ¼, ¼) and at the film's own fixed lattice. r²SCAN found the structures, with the middle of a smooth cutoff at 330 eV in the searches and then at 540 eV. HSE06, DD-PBE0 and HISS are single points at those structures, at 510 eV. DD-PBE0 has 1/ε∞ = 0.307 of exact exchange, by the film's calculated ε∞, and HISS is a double range-separated hybrid. An even number of electrons was relaxed without spin, and then tested for a lower magnetic state in r²SCAN, but in the hybrids only at saddles with a narrow gap. \"HSE06, relaxed\" is no single point, but has each structure converged again in HSE06. At each charge DFT relaxed starting structures about the site, and for a full shell that stayed there a learned potential proposed more. The lowest form at the site was taken, which needn't be the lowest in the cell. Where hops were searched, it then settled, step by step, into any lower minimum that it reaches with its electrons kept, either over less than 0.2 eV or, if that minimum is no hop away, by a way no higher than its lowest hop. Values are for the settled form unless they say otherwise. H was searched throughout one sphere, of radius 3.5 Å about an O, so its forms lie at different places. At +1 it's a hydroxyl. At −1 it was searched as H⁻ on metal, and separately as a hydroxyl beside two electrons that metals trap within 4.2 Å of the H, and a level takes the lower of those in each method unless it says otherwise. That second search mostly began by drawing two metals together as the O between them made way. It had no learned potential, hops or settling, so how fast its form arises is unknown, and charge 0 wasn't started from it. A formation energy has the Fermi level at the conduction edge, counts O from ½O₂ and H from ½H₂ at rest, and has Kumagai and Oba's correction for a charge's images. A level (q/q′) is the Fermi level at which those charges tie. Levels are counted from the same method's conduction edge in the perfect cell, with its atoms at rest, so a negative one is in the gap and a positive one in the band. That edge is at Γ, from a 2×2×2 mesh. Electrons that spread over more than a quarter of the atoms are the band's, and give no value. Atoms' shares and charges, lengths and harmonic wavenumbers are r²SCAN's. A free energy adds the ideal gas and three modes for each atom that comes or goes, and no other change in the film's vibrations or edges. To see whether the glass itself had relaxed, each full shell's form was undone, with any missing O put back in the best of up to 25 holes. A form one hop away wasn't, and may include such a gain. It's the end of one of the lowest few hops, and others may end lower. In, Ga and Zn count as bonded to O within 2.65, 2.35 and 2.5 Å, and to H within 2.45, 2.2 and 2.25. A bond to O is broken or made if it passes that by 0.15 Å on both sides. Coordinates are in Å from the O, the vacant site, the H or the middle of two H.", "film's_making": "The film is modelled by 8 cubic, periodic and stoichiometric cells of 168 atoms, with no surface and no hydrogen of their own. A learned potential cooled each from a melt, at 10 K/ps from 1,900 to 700 K, in a swollen box that it then released, which left it less dense, with wider voids. r²SCAN relaxed the cells to zero pressure, though a cube keeps a shear stress of about 1 GPa, and aged them: it put a vacancy (neutral, and +2) or a proton at each O, or a hydride beside each metal atom, relaxed, undid that and relaxed again, and kept any form that was over 0.04 eV lower with no O–O or metal–metal bond. A wider search can still find lower ones. A sputtered or ALD film isn't made so, and its structure may differ.", "known_errors": "At 34 sites r²SCAN's search was repeated with twice the effort and another seed. Of their 60 forms, 49 kept their energy within 0.05 eV. Seven came out lower, by up to 0.4 eV (about 30% of r²SCAN's gap), and four higher, by up to 0.75. Forms in five compositions were relaxed again in cells eight times as large, in r²SCAN at the lower cutoff and with no new search. Some bare vacancies then gave their electrons to the band, and fell by 0.4 to 1.5 eV (30% of r²SCAN's gap or more), so the small cell can hold forms that a film wouldn't. They were all three neutral ones whose filled level lay within 0.3 eV of the conduction edge, three of 13 from there to 0.7, and seven of nine at +1 within 0.6, but none of 13 deeper forms. With electrons kept at the defect, 39 levels moved by 0.05 eV (root mean square; 4% of that gap), and 81 formation energies by 0.06, but 20 others, in which more than five atoms move over 0.5 Å, by 0.18 (15%). At the same structures, 16 r²SCAN levels differed in VASP by 0.04 eV, and 40 formation energies by 0.07 (root mean squares; 3 and 5% of the gap). From each method's conduction edge, 29 levels lay on average 0.57 eV higher in r²SCAN than in the RPA with G₀W₀'s edge, and 0.40 higher in HSE06 (19 and 14% of G₀W₀'s gap). DD-PBE0's and HISS's differed from the RPA's by 2 and 5% of it (root mean squares), though their gaps are 17% wider. Those tests were made before the hydroxyl was searched at −1. With about twice the starts its energy stayed within 0.05 eV at 17 of 24 sites, fell at six, by up to 0.3 eV (about 25% of r²SCAN's gap), and rose at one, by 0.4. A site then also starts from the whole cell's other minima, which lowered about one in eight, by a median of 0.3 eV and up to 1.2. Others may be missed by as much. In cells eight times as large, 20 forms with two electrons trapped beside one H were relaxed again too. Five of the nine whose filled level lay over r²SCAN's conduction edge or within 0.3 eV of it gave them to the band, but none of 11 deeper ones. With their electrons kept, their levels moved by 0.05 eV (root mean square; 3% of r²SCAN's gap). With the hydroxyl, 13 r²SCAN levels differed in VASP by 0.02 eV (2% of the gap), and 11 lay on average 0.57 eV over the RPA's, HSE06's 0.36 over, DD-PBE0's 0.04 under and HISS's 0.06 over (19, 12, 1 and 2% of G₀W₀'s gap). The correction for images puts its whole charge at the H, which by a model of two point charges lowers its level by about 0.02 eV.", "lab_check": "We found no measured thermodynamic level or formation energy of this defect in an amorphous film, so those and their trends with composition are unchecked. r²SCAN and HSE06 make H a shallow donor in crystalline ZnO, In₂O₃ and β-Ga₂O₃, as H or muonium is observed to be, while DD-PBE0 and HISS put its (+1/−1) level 0.3 eV under β-Ga₂O₃'s conduction edge. In dense amorphous InGaZnO₄ each method makes the lowest H⁺ stabler than the lowest H⁻ up to the conduction edge, in all eight cells, and in HSE06 no neutral atom was stable at any of 58 sites, as measured carriers and muons imply. A hydroxyl beside two trapped electrons, which was searched after that check, is stabler than the cell's lowest H⁺ at the edge in one of them in DD-PBE0 and HISS, and in none in r²SCAN or HSE06. With no bar set, H⁻'s filled level there (at the 50 or so sites where it stood out from the valence band) was on average 27% shallower in HSE06 than a measured state that grows with H but may be OH's, and 3 to 6% deeper in HISS and DD-PBE0. Five of hydrogen's harmonic wavenumbers in crystalline ZnO and In₂O₃ were 5.3% from measured ones in r²SCAN (root mean square, with the stretches' anharmonicity taken out), which just misses our bar of 5%. HSE06's gap of amorphous InGaZnO₄ is 21% under measured ones, and DD-PBE0's and HISS's are 8 to 9% over.", "cell": {"atoms": "In24 Ga24 Zn24 O96", "side_Å": 13.34, "film's_density_g/cm³": 5.24}, "site": "cell 8, site 141, an O that was chosen at random, apart from its cell's others", "cell's_gap_eV": {"r²SCAN": 1.46, "HSE06": 2.59, "DD-PBE0": 3.84, "HISS": 3.47, "HSE06, relaxed": 2.65}, "calculated_static_permittivity_in_the_correction": 10.0, "charges": [{"charge": "+1", "starting_structures": "57, of which 9 went to another place or bonding", "hydrogen_is": "a hydroxyl", "hydrogen": [{"nearest_O_Å": 0.969, "next_O_Å": 2.36, "between_those_O_Å": 3.09, "nearest_O's_metals": "Ga at 1.84 Å (4 O), Zn at 1.99 Å (4 O)", "Bader_charge_e": 0.62}], "from_the_chosen_site_Å": 3.35, "film's_change": {"furthest_move": "Zn by 3.99 Å", "move_over_0.5_Å": "4 Zn, 1 In and 8 O", "bonds_broken": "3 In–O and 4 Zn–O", "bonds_made": "2 In–O, 1 Ga–O and 5 Zn–O"}, "atoms_within_3.5_Å_xyz": "H 0.00 0.00 0.00; O -0.01 0.90 -0.37; O -0.60 -0.85 2.12; Ga 1.41 1.35 -1.46; Zn -1.50 2.00 0.34; O -2.87 0.63 0.41; Ga -2.38 -0.49 1.82; O 2.86 1.25 -0.38; O 0.95 -2.25 -2.01; In 0.34 0.69 3.11; O 2.49 -1.90 0.81; Zn 3.19 -0.13 1.04; O -1.36 1.96 2.42", "H's_wavenumbers_cm⁻¹": [3683, 1000, 585], "formation_energy_eV": {"r²SCAN": -0.85, "HSE06": -0.53, "DD-PBE0": 0.06, "HISS": 0.11, "HSE06, relaxed": -0.48}, "of_which_the_images'_correction_in_r²SCAN_eV": 0.08}, {"charge": "0", "searched_without": "any start from the hydroxyl beside trapped electrons, which with one electron may be a form too, and the lowest", "starting_structures": "2, of which 1 gave electrons to the conduction band", "hydrogen_is": "H on metal", "hydrogen": [{"nearest_O_Å": 2.217, "its_metals": "Zn at 1.74 Å (4 O)", "Bader_charge_e": -0.07}], "from_the_chosen_site_Å": 2.48, "film's_change": {"furthest_move": "O by 0.13 Å"}, "formation_energy_eV": {"r²SCAN": 2.08, "HSE06": 2.35, "DD-PBE0": 2.4, "HISS": 2.46, "HSE06, relaxed": 2.32}}, {"charge": "−1", "searched_as": "H⁻ on metal", "starting_structures": "45, of which 15 went to another place or bonding and 2 gave electrons to the conduction band", "hydrogen_is": "H on metal", "hydrogen": [{"nearest_O_Å": 2.501, "its_metals": "Ga at 1.62 Å (4 O)", "Bader_charge_e": -0.45}], "from_the_chosen_site_Å": 1.79, "film's_change": {"furthest_move": "O by 0.85 Å", "move_over_0.5_Å": "3 O", "bonds_broken": "1 In–O and 1 Zn–O", "bonds_made": "2 In–O and 1 Ga–O"}, "atoms_within_3.5_Å_xyz": "H 0.00 0.00 0.00; Ga 0.72 -0.07 -1.45; Zn -0.42 -2.33 0.03; Zn -0.62 0.18 2.36; O 2.18 1.00 -0.69; O -0.58 -1.53 -1.91; O -1.19 -1.63 1.65; O 1.68 -0.93 1.95; O 0.45 1.81 2.07; Zn -0.42 2.70 0.65; O 0.23 1.47 -2.43; O -1.94 2.07 -0.48; In 2.40 1.00 1.44; O 1.37 -2.81 -0.52; O 1.97 -0.89 -2.61; Ga -1.48 2.04 -2.27", "H's_wavenumbers_cm⁻¹": [1627, 896, 596], "highest_filled_Kohn–Sham_level_with_over_8%_on_H,_where_near_or_over_the_valence_edge_eV": {"r²SCAN": -1.11, "HSE06": -1.99, "DD-PBE0": -3.18, "HISS": -2.76, "HSE06, relaxed": -2.03}, "formation_energy_eV": {"r²SCAN": 1.57, "HSE06": 1.36, "DD-PBE0": 0.83, "HISS": 1.03, "HSE06, relaxed": 1.32}, "of_which_the_images'_correction_in_r²SCAN_eV": 0.15, "a_lower_form_one_hop_away": {"hop": "H moves among the metals", "barrier_in_r²SCAN_eV": 0.3, "formation_energy_eV": {"r²SCAN": 1.49, "HSE06": 1.28, "DD-PBE0": 0.76, "HISS": 0.99, "HSE06, relaxed": 1.2}}, "to_add_for_a_free_energy_eV": {"for its H, against 0.05 bar of H₂": {"100 °C": 0.31}}}, {"charge": "−1", "searched_as": "a hydroxyl beside two trapped electrons", "starting_structures": "94, of which 47 gave electrons to the conduction band, 11 went to another place or bonding and 5 trapped their charge elsewhere in the film", "hydrogen_is": "a hydroxyl", "hydrogen": [{"nearest_O_Å": 0.971, "next_O_Å": 2.09, "between_those_O_Å": 3.06, "nearest_O's_metals": "Zn at 2.05 Å (5 O), In at 2.15 Å (6 O)", "Bader_charge_e": 0.59}], "trapped_electrons": {"of_the_highest_filled_level": "Zn with 2 O has 17% (and gains 0.52 e), Ga with 3 O has 13% (and gains 0.53 e)", "closest_of_those_metals": "Zn–Ga at 2.46 Å, against 3.01 in the perfect film"}, "from_the_chosen_site_Å": 3.46, "film's_change": {"furthest_move": "O by 2.77 Å", "move_over_0.5_Å": "4 O", "bonds_broken": "2 In–O, 1 Ga–O and 2 Zn–O", "bonds_made": "1 In–O and 3 Zn–O"}, "atoms_within_3.5_Å_xyz": "H 0.00 0.00 0.00; O -0.56 0.44 -0.66; O 1.39 -0.74 1.38; Zn -0.60 -0.34 -2.56; In -2.66 0.02 -0.59; O 0.08 1.63 2.23; O 0.55 -2.79 -0.41; O 1.47 -0.42 -2.45; O -2.34 -1.61 0.76; Ga 0.56 -0.10 2.91; Ga 1.88 1.37 -2.00; In 3.11 0.29 0.84; Zn 2.00 -2.10 -1.52; O -2.84 1.03 1.53; O -2.10 -1.70 -2.04; In -1.49 -3.07 -0.45; In 1.12 -2.82 1.68; O -2.23 1.12 -2.42", "H's_wavenumbers_cm⁻¹": [3630, 904, 700], "trapped_electrons'_Kohn–Sham_level_eV": {"r²SCAN": -0.97, "HSE06": -1.67, "DD-PBE0": -2.77, "HISS": -2.25, "HSE06, relaxed": -1.67}, "formation_energy_eV": {"r²SCAN": 1.35, "HSE06": 1.31, "DD-PBE0": 0.89, "HISS": 1.28, "HSE06, relaxed": 1.27}, "of_which_the_images'_correction_in_r²SCAN_eV": 0.1, "relaxed_at_+1,_in_r²SCAN_at_the_lower_cutoff": {"over_the_form_given_at_+1_eV": 1.08, "film's_furthest_atom_from_its_first_place_Å": 2.56}}], "level_(+1/−1)_from_the_conduction_edge_eV": {"r²SCAN": 1.1, "HSE06": 0.92, "DD-PBE0": 0.39, "HISS": 0.46, "HSE06, relaxed": 0.88}, "that_level_with_each_form_at_−1_eV": {"searched as H⁻ on metal": {"r²SCAN": 1.21, "HSE06": 0.95, "DD-PBE0": 0.39, "HISS": 0.46, "HSE06, relaxed": 0.9}, "searched as a hydroxyl beside two trapped electrons": {"r²SCAN": 1.1, "HSE06": 0.92, "DD-PBE0": 0.42, "HISS": 0.58, "HSE06, relaxed": 0.88}}, "that_level_with_the_lower_forms_one_hop_away_eV": {"r²SCAN": 1.1, "HSE06": 0.91, "DD-PBE0": 0.35, "HISS": 0.44, "HSE06, relaxed": 0.84}, "stable_charge_at_the_conduction_edge,_before_any_hop": {"r²SCAN": "+1", "HSE06": "+1", "DD-PBE0": "+1", "HISS": "+1", "HSE06, relaxed": "+1"}, "those_methods_agree_on_it": true, "notes": ["At charge +1, the film doesn't go back once the defect is undone, but in r²SCAN stays 0.59 eV over where it began.", "In the second form at −1, a start whose charge was trapped further off, and so doesn't count as this defect's, lay 0.2 eV lower in the search.", "In the second form at −1, the film doesn't go back once the defect is undone, but in r²SCAN stays 1.94 eV over where it began."], "note_on_the_runs": "A run of rough relaxations has up to four, with the time of all and the steps of the longest.", "run_times": ["rough r²SCAN relaxations of a search, in our DFT code, 33 runs (168 to 169 atoms): 48 to 673 s each on 8 vCPUs (AMD EPYC, Intel Xeon).", "relaxations with a learned potential, and not DFT, 2 runs (169 atoms): 4 to 6 s each on one shared H100.", "rough r²SCAN relaxations of a search, in our DFT code, 29 runs (168 to 169 atoms): 123 to 2,442 s each on 4 vCPUs (AMD EPYC, Intel Xeon).", "r²SCAN relaxation and single point, in our DFT code, 7 runs (168 to 169 atoms): 161 to 352 s each on 8 vCPUs (AMD EPYC, Intel Xeon).", "single points in HSE06, DD-PBE0, HISS, with the search for lower states, in our DFT code, 2 runs (169 atoms): 43 to 45 s each on one H100.", "HSE06 relaxation and single point, in our DFT code, 2 runs (169 atoms): 24 to 25 s each on one H100.", "r²SCAN force constants by finite differences, in our DFT code, 3 runs (169 atoms): 304 to 975 s each on 8 vCPUs (AMD EPYC, Intel Xeon).", "single points in HSE06, DD-PBE0, HISS, with the search for lower states, in our DFT code, 3 runs (168 to 169 atoms): 45 to 90 s each on one H200.", "HSE06 relaxation and single point, in our DFT code, 3 runs (168 to 169 atoms): 21 to 39 s each on one H200.", "the molecule H₂ in each method, in our DFT code (2 atoms): 47 s on one H200.", "single points in r²SCAN, HSE06, DD-PBE0, HISS, with the search for lower states, in our DFT code (168 atoms): 135 s on one H200.", "single points in HSE06, with the search for lower states, in our DFT code (168 atoms): 37 s on one H200."]}